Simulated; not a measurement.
{"formula": "Tl2ThTeO6", "space_group": "Fm-3m", "property": "orbital make-up of the electronic states", "method": {"name": "r²SCAN, with Löwdin's projections of the states", "program": "our DFT code", "known_error": "In our tests on 61 crystals, our DFT code and VASP agreed within 0.05 eV on a centre and 1 point on a share nine times in ten, but another choice of orbitals often changes a share by 10 to 60% of itself, and typically moves a centre by 0.1 eV, or by 0.3 for an early metal's d and 0.7 for a metal's p."}, "notes": ["Our DFT code projects the states on free atoms' orbitals, made orthogonal by Löwdin's method, and our own script averages over energy, so counts and shares are approximate.", "A shell's centre is the mean energy of the middle 80% of its filled states, over all its element's atoms, and its marks are the means around their 10% and 90% points. Its count includes its share of the bonds, so a formally empty shell has one too.", "What a shell has below the lowest energy that is counted, as in the 2s bands of N, O and F, is left out, so its count can be short.", "Energies are from the valence-band top, and states are counted down to −12 eV, or −17 for Tl 6s and Te 5s. A shell may have gaps between its marks, so its centre is a mean and needn't be a level. Weight in a distant band can pull a mark far out, and the centre too.", "The shares of the highest filled and the lowest empty state are means over any states that are degenerate with them. Those within 0.3 eV can differ, since a flatter band nearby can outweigh that state.", "In reality the 5f states of Th are much changed by spin–orbit coupling and by correlation, which are left out, so their figures are only a rough guide.", "The rest of the states lies in shells that aren't named, such as most elements' outer s, or in no orbital, as between the atoms. Most metals' empty p shells aren't projected on, so their neighbours' counts and shares take in part of that weight.", "The d shell of Th is wide enough to take in part of the neighbours' states, so its weight in the filled states can be too high.", "The f shell of Th is empty in the free atom, so its count is mixed in from other states, and its weight in the filled states depends much on the projection.", "r²SCAN puts the empty f levels of Th too low, so their share of the lowest empty states can be too high.", "These states are calculated without spin–orbit coupling, which would split Te 5p, Th 5f, Th 6d and Tl 6p.", "The remaining notes are on the crystal's structure and ground state.", "The gap in r²SCAN is typically 20 to 30% too narrow, by our tests."], "structure": {"cell": {"a": 8.509}, "sites": [["Tl", "8c", 0.25, 0.25, 0.25], ["Th", "4a", 0, 0, 0], ["Te", "4b", 0.5, 0.5, 0.5], ["O", "24e", 0.2719, 0, 0]], "relaxed_in": "r²SCAN", "starting_structure": "a calculated one from the Alexandria database"}, "values": {"filled_shells": {"Tl 6s": {"electrons_per_atom": 1.8, "centre_eV": -3.05, "lower_mark_eV": -5.5, "upper_mark_eV": -0.5}, "Tl 6p": {"electrons_per_atom": 0.5, "centre_eV": -3.1, "lower_mark_eV": -4.8, "upper_mark_eV": -1.6}, "Th 6d": {"electrons_per_atom": 1.5, "centre_eV": -4.17, "lower_mark_eV": -7.2, "upper_mark_eV": -2.0}, "Th 5f": {"electrons_per_atom": 0.7, "centre_eV": -2.77, "lower_mark_eV": -5.7, "upper_mark_eV": -1.4}, "Te 5s": {"electrons_per_atom": 0.7, "centre_eV": -9.76, "lower_mark_eV": -13.3, "upper_mark_eV": -9.2}, "Te 5p": {"electrons_per_atom": 1.2, "centre_eV": -5.81, "lower_mark_eV": -6.3, "upper_mark_eV": -4.7}, "O 2p": {"electrons_per_atom": 4.9, "centre_eV": -2.77, "lower_mark_eV": -5.8, "upper_mark_eV": -1.1}}, "shares_within_0.3_eV_of_the_valence_band_top_percent": {"O 2p": 62, "Tl 6s": 35, "Tl 6p": 1, "the rest": 2}, "shares_within_0.3_eV_of_the_conduction_band_bottom_percent": {"O 2p": 31, "Te 5s": 25, "Th 6d": 14, "Tl 6p": 7, "Th 5f": 4, "the rest": 20}, "shares_of_the_highest_filled_state_percent": {"O 2p": 65, "Tl 6s": 33, "the rest": 2}, "shares_of_the_lowest_empty_state_percent": {"O 2p": 28, "Te 5s": 23, "Th 6d": 16, "Tl 6p": 10, "the rest": 23}}, "ground_state": {"method": "r²SCAN", "program": "our DFT code", "energy_above_hull_meV_per_atom": 31, "magnetic_order": "none"}, "run_times": {"this_property": ["Our DFT code, r²SCAN single point with density of states (10 atoms, 5×5×5 k-mesh, 11×11×11 k-mesh for the density of states): 9 s on 16 vCPUs (Intel Xeon)."]}}